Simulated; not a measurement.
{"formula": "TaSe2", "space_group": "P6_3/mmc", "property": "electric field gradients and quadrupole couplings", "method": {"name": "r²SCAN+rVV10", "program": "dft", "known_error": "In our tests on 74 crystals, none a known magnet or with a U, 83 quadrupole couplings lay typically 10% from the measured ones, but small ones can be far off, and in four salts with nearly degenerate d orbitals Fe's Mössbauer splittings were mostly 1.6 to 3 times too large."}, "notes": ["The gradients are for atoms at rest. Vzz is the tensor's principal value of largest size. A coupling is the size of eQVzz/h, for the isotope's tabulated quadrupole moment Q (Stone, IAEA, INDC(NDS)-0833, 2021).", "Spin–orbit coupling is left out, which can move the gradients at and beside Ta. In our tests it moved some heavy elements' by next to nothing, and Bi's in Bi₂Se₃ by over half.", "The remaining notes are on the crystal's structure and ground state.", "The ground state's band edges weren't searched for again with spin–orbit coupling, so its gap with that may be too wide. The ground state's two gaps alone don't show whether spin–orbit coupling has inverted the bands.", "The magnetic orders were compared without spin–orbit coupling, which is strong on Ta, and can change which is lowest.", "r²SCAN+rVV10 can choose the wrong magnetic order, or give one to a crystal that really has none."], "caution": "The crystal's structure or ground state is in some doubt; see the notes after the results.", "structure": {"cell": {"a": 3.45, "c": 13.07}, "sites": [["Ta", "2c", "1/3", "2/3", 0.25], ["Se", "4f", "1/3", "2/3", 0.6224]], "relaxed_in": "r²SCAN+rVV10", "starting_structure": "a calculated one from the Materials Project"}, "values": {"sites": {"Ta": {"Vzz_1e21_V_per_m2": -18.3, "asymmetry": 0.05, "Vzz_axis": "along c", "isotope": "181Ta", "quadrupole_coupling_size_MHz": 1403, "highest_NQR_line_MHz": 301}, "Se": {"Vzz_1e21_V_per_m2": -6.28, "asymmetry": 0.03}}}, "ground_state": {"method": "r²SCAN+rVV10", "program": "dft", "energy_above_hull_meV_per_atom": 0, "magnetic_order": "antiferromagnetic"}, "notes_on_the_results": {"notes": ["By Löwdin's projections, Ta's d orbitals hold 3.87 electrons, and dxy + dx²−y² − (dxz + dyz)/2 − dz² is −0.03, with z along the axis of Vzz. These counts move charge from anions to cations, so they compare only between sites with like neighbours, and to about 0.03 electron. A positive imbalance makes Vzz more positive, but uneven p orbitals, which aren't counted, often outweigh it.", "The gradients are those of the magnetic state, whose order, uneven filling of the orbitals or slight distortion can give a site a gradient or an asymmetry that the structure's symmetry forbids. Where it makes a site's atoms differ, the largest is given. Vzz runs from −18.3 to −17.4 at Ta and from −6.28 to −5.89 at Se. An NQR line leaves out the hyperfine field of that order, which would split it.", "The remaining notes are on the crystal's structure and ground state.", "In its magnetic order, a distortion shifts atoms by up to 0.02 Å, which is averaged out in the structure that is given.", "Calculated moments can open a gap as narrow as this crystal's in one that is really a metal, as r²SCAN's do in TaSe₂, though a real gap may also be wider."]}, "run_times": {"this_property": ["r²SCAN+rVV10 single point with electric field gradients (24 atoms, 256 k-points, spin-polarised): 2.4 min on 16 vCPUs (AMD EPYC).", "r²SCAN+rVV10 single point (24 atoms, 256 k-points, spin-polarised): 3.5 min on 16 vCPUs (Intel Xeon).", "Together these used 95 vCPU-minutes."]}}